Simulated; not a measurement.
{"formula": "PaCu4Al2", "space_group": "I4/mmm", "property": "electric field gradients and quadrupole couplings", "method": {"name": "r²SCAN", "program": "dft", "known_error": "In our tests on 74 crystals, 83 quadrupole couplings of various elements lay typically 10% from the measured ones, and within 25% four times in five, though small ones can be far off."}, "notes": ["The gradients are for atoms at rest. Vzz is the tensor's principal value of largest size. A coupling is the size of eQVzz/h, for the isotope's tabulated quadrupole moment Q (Stone, IAEA, INDC(NDS)-0833, 2021).", "Spin–orbit coupling is left out, which can move the gradients at and beside Pa. In our tests it moved some heavy elements' by next to nothing, and Bi's in Bi₂Se₃ by over half.", "The remaining notes are on the crystal's structure and ground state.", "Few compounds of Pa have been made, so a missing competing phase is likelier than usual.", "DFT can miss strong correlation in the 5f bands of protactinium, so the real states at the Fermi level may be quite different."], "structure": {"cell": {"a": 6.371, "c": 5.075}, "sites": [["Pa", "2a", 0, 0, 0], ["Cu", "8h", 0.3073, 0.3073, 0], ["Al", "4d", 0, 0.5, 0.25]], "relaxed_in": "r²SCAN", "starting_structure": "a calculated one from the Alexandria database"}, "values": {"sites": {"Pa": {"Vzz_1e21_V_per_m2": null}, "Cu": {"Vzz_1e21_V_per_m2": 1.35, "asymmetry": 0.07, "Vzz_axis": "at right angles to c", "isotope": "63Cu", "quadrupole_coupling_size_MHz": 7.17, "highest_NQR_line_MHz": 3.59}, "Al": {"Vzz_1e21_V_per_m2": 0.0}}}, "ground_state": {"method": "r²SCAN", "program": "dft", "energy_above_hull_meV_per_atom": 22, "magnetic_order": "none"}, "notes_on_the_results": {"notes": ["In 10²¹ V/m², Vzz comes out as −10.1 (asymmetry 0.00) at Pa. That isn't given as a value, since the f shell may be partly filled, and this calculation can't be relied on for which of its orbitals are filled.", "Among the atoms of Cu, Vzz lies along 2 different directions.", "By Löwdin's projections, Cu's d orbitals hold 9.65 electrons, and dxy + dx²−y² − (dxz + dyz)/2 − dz² is +0.02, with z along the axis of Vzz. These counts move charge from anions to cations, so they compare only between sites with like neighbours, and to about 0.03 electron. A positive imbalance makes Vzz more positive, but uneven p orbitals, which aren't counted, often outweigh it.", "At Al, Vzz is under 0.005 in size, and is counted as zero.", "The remaining notes are on the crystal's structure and ground state.", "Spin–orbit coupling takes the ground state's density of states at the Fermi level from 0.51 to 0.63 per eV per atom."]}, "run_times": {"this_property": ["r²SCAN single point with electric field gradients (7 atoms, 16×16×16 k-mesh): 33 s on 16 vCPUs (Intel Xeon).", "r²SCAN single point with electric field gradients (7 atoms, 13×13×13 k-mesh): 50 s on 4 vCPUs (Intel Xeon).", "r²SCAN single point (7 atoms, 864 k-points): 31 s on 4 vCPUs (Intel Xeon).", "Together these used 14 vCPU-minutes."]}}